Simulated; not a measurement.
{"formula": "Cu4Ti7S16", "space_group": "R3m", "property": "surface energy and work function", "of": {"face": "(1 0 -1 4)", "terminations": ["Cu, with Ti4S8 at 1.28 Å beneath it as cut", "CuTi3S8, with 2 Cu at 1.21 Å beneath it as cut"]}, "method": {"name": "r²SCAN on a slab", "program": "dft", "known_error": "In our r²SCAN tests, work functions were 0.2 eV too low on average and up to 0.7 (37 faces of 16 crystals), and five elements' mean surface energies within 21% of measurement; compounds' are untested."}, "notes": ["The surface stress is rough: in our test on one face of a metal, it went from 0.8 to 1.9 N/m with the mesh and the thickness.", "The cut breaks 7.1 Ti–S (2.40 to 2.51 Å) and 3.0 Cu–S (2.23 to 2.48 Å) bonds per nm², for the two new faces together.", "The slab's two sides differ, so its energy and stress are their means, and any pair of numbers is in the order of the terminations.", "The slab is bare and stoichiometric. A learned potential (PET-OMat) chose its cut and starting positions, from which r²SCAN relaxed it, with its middle held. A reconstruction may have been missed, and no other thickness was tried.", "The remaining notes are on the crystal's structure and ground state.", "r²SCAN puts Cu's and Ag's filled d levels too high, so such a compound's gap is typically 0.6 to 1.1 eV too narrow, and can close."], "caution": "Some of these results are doubtful; see the notes after them.", "values": {"mean_surface_energy_J_per_m2": 0.42, "work_function_eV": [5.25, 5.57], "mean_tensile_surface_stress_averaged_over_directions_N_per_m": 1.0, "outer_atoms_move_out_from_slab_middle_A": [{"Cu": -2.14}, {"Ti": -0.29, "S": {"least": -0.01, "greatest": 0.09}, "Cu": -0.23}]}, "structure": {"cell": {"a": 7.036, "c": 34.608}, "sites": [["Cu", "3a", 0, 0, 0], ["Cu", "3a", 0, 0, 0.1221], ["Cu", "3a", 0, 0, 0.3108], ["Cu", "3a", 0, 0, 0.6218], ["Ti", "3a", 0, 0, 0.8157], ["Ti", "9b", 0.1627, 0.8373, 0.3939], ["Ti", "9b", 0.1677, 0.8323, 0.8944], ["S", "3a", 0, 0, 0.1875], ["S", "3a", 0, 0, 0.4337], ["S", "3a", 0, 0, 0.6879], ["S", "3a", 0, 0, 0.9342], ["S", "9b", 0.1574, 0.8426, 0.7689], ["S", "9b", 0.16, 0.84, 0.2667], ["S", "9b", 0.1726, 0.8274, 0.5203], ["S", "9b", 0.1727, 0.8273, 0.0215]], "relaxed_in": "r²SCAN", "starting_structure": "a guess, made by putting other elements into another crystal's structure, and relaxing or resizing it with learned potentials", "slab": {"atoms": 81, "thickness_A": 14.9, "surface_cell": {"a": 7.04, "b": 14.11, "gamma": 90.0}}}, "ground_state": {"method": "r²SCAN", "program": "dft", "energy_above_hull_meV_per_atom": 0, "magnetic_order": "none"}, "notes_on_the_results": {"notes": ["Relaxing forms new Cu–S bonds of 2.42 Å in place of severed ones.", "It moves Cu atoms by up to 2.2 Å, so the values are of a face that has rearranged, and may no longer end as it was cut."]}, "run_times": {"this_property": ["The learned potential PET-OMat, first guess at the structure, which DFT may not use (27 atoms): 12 s on 4 vCPUs (AMD EPYC).", "The learned potential PET-OMat, screening and relaxations of candidate slabs, 4 runs: from 2.1 min (at most 112 atoms, 1 face) to 12 min (at most 112 atoms, 12 faces) on 16 vCPUs (AMD EPYC), summing to 22 min.", "r²SCAN relaxation in a fixed cell, 5 runs (cell with vacuum): from 51 s (27 atoms, 36 k-points, 5 steps) to 5.3 min (81 atoms, 18 k-points, 7 steps) on 16 vCPUs, summing to 13 min.", "r²SCAN single point, 10 runs: from 18 s (27 atoms, 64 k-points, cell with vacuum) to 8.8 min (54 atoms, 240 k-points) on 16 vCPUs (Intel Xeon), summing to 38 min.", "Together these used 19 vCPU-hours.", "These runs were for 5 cuts of its faces together."]}}